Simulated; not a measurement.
{"formula": "Mg6Se5S", "space_group": "C2/m", "property": "point defect", "of": {"defect": "S on Se's site", "site": ["Se", "4g", 0, 0.3331, 0]}, "method": {"name": "r²SCAN supercell at one k-point, searched from several starting structures in PBEsol, corrected for its size, and set against HSE06's band edges", "program": "VASP 6.6.1, with our DFT code for the band edges and the permittivity, and pydefect 0.10.1 for the correction", "known_error": "This sort of defect wasn't checked systematically, but donors' levels deeper than 0.1 eV were 0.4 eV from measured ones on average, and anion vacancies' 0.6 eV; formation energies were 0.5 eV off for Schottky and Frenkel pairs, nearly all in halides, and a like calculation of neutral oxygen vacancies was 0.8 eV off."}, "notes": ["Aligned by the mean electrostatic potential, HSE06's valence-band top lies 0.34 eV below r²SCAN's, and its conduction-band bottom 0.10 eV below r²SCAN's, whose gap is 2.54 eV with the supercell's settings. Unless it is said below, a deep level stays put while those edges move, so its depth changes by that edge's shift.", "An electron that might trap itself beside it wasn't sought. Only the nearest neighbours are listed, so longer bonds may be left out. HSE06 often makes so wide a gap too narrow, by a few tenths of an eV or, in the widest, by over 2 eV, so levels may lie further from one edge or both than is given, and one just inside the true gap may be missed. The edges' error also passes into the formation energies of charged states, and of those with a shallow or localised carrier.", "The remaining notes are on the crystal's structure and ground state.", "The gap in r²SCAN is typically 20 to 30% too narrow, by our tests."], "caution": "Some of these results are doubtful; see the notes after them.", "structure": {"cell": {"a": 6.65, "b": 11.519, "c": 6.648, "beta": 109.47}, "sites": [["Mg", "4i", 0.2573, 0, 0.7463], ["Mg", "8j", 0.2447, 0.3375, 0.7469], ["Se", "2a", 0, 0, 0], ["Se", "4g", 0, 0.3331, 0], ["Se", "4h", 0, 0.1669, 0.5], ["S", "2d", 0, 0.5, 0.5]], "relaxed_in": "r²SCAN", "starting_structure": "a calculated one from the Alexandria database"}, "values": {"host_band_gap_eV": 2.78, "stable_charges": [0], "transition_levels": [], "formation_energy_with_fermi_level_at_valence_band_top_eV": {"0": 0.05}, "formation_energy_with_fermi_level_in_mid_gap_eV": 0.05, "growth_for_these_energies": {"favours_the_defect": "most", "chemical_potentials_from_elements_at_0_K_eV": {"S": -0.41, "Se": 0.0}, "in_equilibrium_with": ["the phases into which the crystal would decompose, in its place", "solid MgS from the Materials Project", "solid MgSe from the Materials Project"]}}, "ground_state": {"method": "r²SCAN", "program": "our DFT code", "energy_above_hull_meV_per_atom": 16, "magnetic_order": "none"}, "notes_on_the_results": {"notes": ["Charges from +2 to −2 were calculated, in a supercell of 48 atoms whose images lie 10.2 Å apart. There, at one mean-value k-point, away from Γ, VASP relaxed 19 defect structures with PBEsol, and then, with r²SCAN, the best at each charge that the defect held. A relaxation stops, often at its first step in the second functional, once it is predicted to gain under 4 meV more in the first or 8 meV in the second, and that gain is counted. One that runs out of steps may have up to 50 meV left. The size correction (after Kumagai and Oba) uses a static permittivity of 17.1 to 17.2 by axis. Of three sites it is on the one that is lowest at a charge of 0, by 0.00 and 0.01 eV in PBEsol. Its other charges were started only there, and on another site its levels may differ.", "The defect is neutral at every Fermi level, with no level in the gap.", "At a charge of 0, it has 6 Mg at 2.63 to 2.71 Å, where Se had 6 Mg at 2.70 to 2.77 Å.", "These energies put the crystal 16 meV per atom above its competing phases of other formulas, which is within the functional's error, so it is taken as level with them, which narrows the chemical potentials' range or fixes them.", "With the Fermi level at the valence-band top, the formation energy is 1.91 eV at a charge of +2 and 4.08 eV at +1. By these runs those charges are never stable, and in a larger cell the defect may not keep them."]}, "run_times": {"this_property": ["Our DFT code, r²SCAN single point (12 atoms, 36 k-points): 6 s on 4 vCPUs (AMD EPYC).", "Our DFT code, HSE06 single point with band energies (12 atoms, 36 k-points, bands at 2 k-points): 66 s on 16 vCPUs (AMD EPYC).", "Our DFT code, r²SCAN single point with band energies (12 atoms, 100 k-points, bands at 4 k-points): 13 s on 4 vCPUs (AMD EPYC).", "Our DFT code, r²SCAN DFPT Γ-point phonons, permittivity and Born charges with their ground state (12 atoms, 4×4×4 k-mesh, further k-points of its own for the field's response): 51 s on 16 vCPUs (AMD EPYC).", "pydefect, finite-size charge corrections, 15 runs: 2 to 3 s each on 4 vCPUs, summing to 34 s.", "Its runs, timed or not, include those on the perfect crystal, and any on an element, but not those behind its hull of competing phases."]}}